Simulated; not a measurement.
{"formula": "Ca5SeS4", "space_group": "C2/m", "property": "point defect", "of": {"defect": "N on Se's site"}, "method": {"name": "r²SCAN supercell at one k-point, searched from several starting structures in PBEsol, corrected for its size, and set against HSE06's band edges", "program": "VASP 6.6.1, with our DFT code for the band edges and the permittivity, and pydefect 0.10.1 for the correction", "known_error": "Twenty-four acceptors' levels were 0.26 eV from measured ones on average, and mostly too deep; formation energies were 0.5 eV off for Schottky and Frenkel pairs, nearly all in halides, and a like calculation of neutral oxygen vacancies was 0.8 eV off."}, "notes": ["Charges from +1 to −1 were calculated, in a supercell of 50 atoms whose images lie 10.0 Å apart. There, at one mean-value k-point, away from Γ, VASP relaxed ten defect structures with PBEsol, and then, with r²SCAN, the best at each charge that the defect held. A relaxation stops, often at its first step in the second functional, once it is predicted to gain under 4 meV more in the first or 8 meV in the second, and that gain is counted. One that runs out of steps may have up to 50 meV left. The size correction (after Kumagai and Oba) uses a static permittivity of 10.9 to 11.0 by axis.", "Each charge's spin was chosen at a k-point that splits degenerate levels, and in PBEsol unless another came close there, so a higher one may be the true one. Only the nearest neighbours are listed, so longer bonds may be left out. HSE06 often makes so wide a gap too narrow, by a few tenths of an eV or, in the widest, by over 2 eV, so levels may lie further from one edge or both than is given, and one just inside the true gap may be missed. The edges' error also passes into the formation energies of charged states, and of those with a shallow or localised carrier.", "The remaining notes are on the crystal's structure and ground state.", "The gap in r²SCAN is typically 20 to 30% too narrow, by our tests."], "values": {"host_band_gap_eV": 3.23, "stable_charges": [1, 0, -1], "transition_levels": [{"charges": "+1/0", "above_valence_band_eV": 0.37, "below_conduction_band_eV": 2.87}, {"charges": "0/-1", "above_valence_band_eV": 1.22, "below_conduction_band_eV": 2.01}], "formation_energy_with_fermi_level_at_valence_band_top_eV": {"+1": 1.39, "0": 1.75, "-1": 2.97}, "formation_energy_with_fermi_level_in_mid_gap_eV": 1.35, "growth_for_these_energies": {"favours_the_defect": "most", "chemical_potentials_from_elements_at_0_K_eV": {"N": -1.03, "Se": -3.62}, "in_equilibrium_with": ["the phases into which the crystal would decompose, in its place", "N₂ gas at 1000 K and 1 bar", "solid CaSe from the Materials Project", "solid Ca₆N₂Se₃ (structure by analogy)"]}, "unpaired_electrons": {"+1": 2, "0": 1, "-1": 0}, "capture_of_a_carrier": {"charge_before": 0, "captures": "electron", "zero_phonon_line_eV": 2.01, "relaxation_energy_eV": 0.87, "mean_phonon_energy_meV": 27, "huang_rhys_factor": 32.3, "classical_barrier_to_nonradiative_capture_eV": 0.38, "emission_peak_if_radiative_eV": 1.14, "emission_width_at_300_K_eV": 0.52}}, "structure": {"cell": {"a": 13.471, "b": 4.06, "c": 9.952, "beta": 119.5}, "sites": [["Ca", "2a", 0, 0, 0], ["Ca", "4i", 0.2022, 0, 0.805], ["Ca", "4i", 0.3968, 0, 0.6038], ["Se", "2c", 0, 0, 0.5], ["S", "4i", 0.2004, 0, 0.298], ["S", "4i", 0.4006, 0, 0.0993]], "relaxed_in": "r²SCAN", "starting_structure": "a calculated one from the Alexandria database"}, "ground_state": {"method": "r²SCAN", "program": "our DFT code", "energy_above_hull_meV_per_atom": 6, "magnetic_order": "none"}, "notes_on_the_results": {"notes": ["Aligned by the mean electrostatic potential, HSE06's valence-band top lies 0.36 eV below r²SCAN's, and its conduction-band bottom 0.21 eV above r²SCAN's, whose gap is 2.66 eV with the supercell's settings. Unless it is said below, a deep level stays put while those edges move, so its depth changes by that edge's shift.", "At a charge of −1, it has 6 Ca at 2.57 Å, where Se had 6 Ca at 2.92 Å. At a charge of 0, with one unpaired electron and 88% of the atoms' spin on one N, it has 6 Ca at 2.70 to 2.77 Å, where Se had 6 Ca at 2.92 Å. At a charge of +1, with two unpaired electrons and 89% of the atoms' spin on one N, it has 6 Ca at 2.91 to 2.94 Å, where Se had 6 Ca at 2.92 Å.", "These energies put the crystal 6 meV per atom above its competing phases of other formulas, which is within the functional's error, so it is taken as level with them, which narrows the chemical potentials' range or fixes them.", "At a charge of 0 the defect can capture an electron from the conduction-band bottom, which frees 2.01 eV. The atoms then move, by 3.0 amu^½ Å in mass-weighted distance, and give 0.87 eV to phonons, so the emission peaks at 1.14 eV. Of that relaxation, 0.25 eV is the correction for the cell's size, mostly for the ions' polarisation beyond it. The motion and its forces are only those within the cell. By the forces that set off that motion, the phonons' mean energy is 27 meV, and so the Huang–Rhys factor is 32. That makes the band 0.36 eV wide at half its height in the cold, and 0.52 eV at 300 K. The two states' parabolas cross 0.38 eV up, which is the classical barrier to capture without light. Any error in HSE06's gap passes into these energies. Stiff modes rule the phonons' mean energy, so the Huang–Rhys factor is a lower bound. In our tests in GaN, this method's emission peaks were 0.15 to 0.9 eV too low.", "N₂ is taken as no richer than at 1000 K and 1 bar, and all else is at 0 K. With the Fermi level less than 0.26 eV below the conduction-band bottom its energy is below zero, so it would form until it had pushed the Fermi level back."]}, "run_times": {"this_property": ["Our DFT code, r²SCAN single point (10 atoms, 48 k-points): 5 s on 4 vCPUs (AMD EPYC).", "Our DFT code, HSE06 single point with band energies (10 atoms, 54 k-points, bands at 2 k-points): 95 s on 16 vCPUs (AMD EPYC).", "Our DFT code, r²SCAN single point with band energies (10 atoms, 108 k-points, bands at 4 k-points): 15 s on 4 vCPUs (AMD EPYC).", "Our DFT code, r²SCAN DFPT Γ-point phonons, permittivity and Born charges with their ground state (10 atoms, 48 k-points, further k-points of its own for the field's response): 38 s on 16 vCPUs (AMD EPYC).", "pydefect, finite-size charge corrections, 11 runs: 2 to 3 s each on 4 vCPUs (Intel Xeon), summing to 23 s.", "Its runs, timed or not, include those on the perfect crystal, and any on an element, but not those behind its hull of competing phases."]}}